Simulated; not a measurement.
{"material": "amorphous SiO₂/largely crystalline HfO₂ with an oxide layer of 75% Lu and 25% Rb", "family": "dipole layers between amorphous silica and largely crystalline hafnia", "design": {"dopant": "Rb", "codopant": "Lu", "share": 75}, "added_cations_1e14_per_cm2": {"Lu": 5.44, "Rb": 1.81}, "method": "Learned potentials made this structure. NEP89 quenched the two films, and PET-MAD relaxed them, and then, with every mass set to 25 u, melted the middle of the stack at 5000 K, held it at 3200 K for 4.5 ps, cooled it to 1400 K in 9 ps and then to 100 K, and relaxed it. r²SCAN at 500 eV (PAW, Γ point, dipole correction) then relaxed it for up to 12 steps, towards 0.12 eV/Å. Atoms tagged 0 stayed where the potentials put them, and those tagged 2 moved as one body. The undoped stacks' and crystalline oxides' values were calculated beforehand in the DFT code, with the same PAW files. A threshold shift is the vacuum step of a blank, which is the same stack with a layer of HfO₂, less this stack's.", "check_against_measurements": "This method missed its check: for six elements, differences between mean shifts were 0.32 V off, where 0.25 was allowed and predicting no change gives 0.44. That supports a large change's direction, and not its size. The other quantities are unchecked. No measured shift was compared for Lu. No measured shift was compared for Rb.", "limits": "There is no silicon channel, gate metal or fixed charge, and the layer was put at the interface by hand. The potentials have no explicit long-range electrostatics. PET-MAD's energies favour large dipoles more than r²SCAN's do, so it probably exaggerates differences between layers. The slab's free faces can set its gap. The melt's height is fixed by an assumed volume for each oxide, which the added thickness mostly repeats.", "note": "This is one small glass. Its step scatters from glass to glass by 0.6 to 1.2 V, depending on the layer, so only the mean of many is a prediction. A state's shares are as the DFT code divides it among the atoms, and another division would give other shares.", "zero_of_the_shifts": "The blank only adds HfO₂ to HfO₂, which should shift nothing, yet its vacuum step lies 0.26 ± 0.05 V from that of the stack with no layer, for an unknown cause. So the zero of these shifts is unsure by about that much, and those from the blank were mostly more negative than the measured ones.", "threshold_shift_of_all_cells_V": {"mean": -0.663, "standard_error": 0.092, "cells": 127, "mean_from_the_stack_with_no_layer": -0.401}, "r2SCAN": {"vacuum_step_hafnia_less_silica_eV": -0.997, "slab_gap_eV": 4.066, "highest_filled_state_shares": {"Si": 0.03, "O": 0.87, "Hf": 0.01, "Lu": 0.09, "Rb": 0.0}, "lowest_empty_state_shares": {"Si": 0.0, "O": 0.39, "Hf": 0.61, "Lu": 0.0, "Rb": 0.0}, "threshold_shift_V": -0.531, "largest_force_left_eV_per_angstrom": 0.083, "dopants": {"Lu": {"effective_coordination_number": 4.7, "oxygen_bond_angstrom": 2.163, "share_of_its_oxygens_on_Si": 0.64, "share_of_its_oxygens_on_Hf": 0.44}, "Rb": {"effective_coordination_number": 6.47, "oxygen_bond_angstrom": 2.855, "share_of_its_oxygens_on_Si": 0.87, "share_of_its_oxygens_on_Hf": 0.27}}, "Si_O_Si_bridges": 41, "oxygens_on_one_Si": 14, "O_O_bonds": 0}, "structure_from_the_learned_potentials": {"cell_angstrom": [10.5, 10.5, 29.0], "elements": "Si O O O O O O O O O Si O Si O O Si Si Si O O O O Si O O O O O Si O O Si O O O Si Si O O O O O O O O Si O Si O O Si Si Si O Si Si Si Si O O Si O O Si O O O Si O O Si O O O Hf Hf Hf O O Hf Hf O O O O Hf O O O Hf O O Hf O O O Hf O O Hf Hf Hf O Hf O O O O Hf O Hf O O O Hf Hf O O O O Hf O Hf O Hf O O O O Hf O O O O O O O Hf O O O O Hf Hf Lu O Lu O O Lu O O Rb Lu O O Lu Lu O Rb O O", "tags": "101111111000101100001001001001001111110001001000101111111000110011000111211211111111222211121212121221211221222221112122212122121222112111211222111111111111111111", "positions_angstrom": [[3.642, 6.219, 14.711], [1.604, 3.578, 8.584], [9.069, 0.958, 10.122], [0.008, 10.306, 14.481], [9.294, 4.568, 13.209], [7.808, 9.562, 9.546], [9.626, 2.075, 12.972], [4.154, 6.21, 10.739], [2.814, 10.007, 9.957], [5.848, 6.997, 8.947], [1.526, 3.075, 7.051], [8.261, 9.441, 5.319], [8.294, 10.2, 10.959], [1.726, 1.472, 6.985], [2.137, 2.076, 15.564], [8.551, 7.405, 11.298], [8.939, 3.014, 5.966], [4.393, 4.19, 6.993], [9.164, 0.213, 7.443], [5.529, 4.785, 5.934], [5.12, 8.955, 10.625], [5.599, 0.946, 6.148], [9.341, 0.075, 5.825], [9.488, 9.646, 16.663], [7.541, 5.536, 7.504], [2.897, 3.779, 6.387], [2.631, 3.976, 11.076], [0.413, 10.182, 5.563], [8.28, 0.438, 8.763], [9.96, 6.699, 11.76], [4.138, 5.215, 8.225], [7.196, 8.347, 5.952], [0.112, 3.473, 10.925], [7.251, 7.106, 12.155], [1.141, 8.174, 10.272], [6.447, 10.435, 14.886], [2.157, 8.771, 9.116], [3.707, 4.899, 13.577], [1.435, 9.415, 7.803], [3.192, 10.084, 5.915], [8.231, 4.339, 5.262], [5.44, 9.778, 16.012], [5.116, 2.912, 7.688], [6.744, 0.899, 8.478], [8.37, 6.893, 9.743], [7.1, 5.345, 5.944], [7.702, 2.66, 6.989], [7.386, 6.855, 8.448], [4.829, 0.936, 10.826], [7.171, 6.848, 5.264], [1.338, 4.105, 10.063], [4.32, 6.503, 9.18], [5.778, 1.04, 12.182], [4.428, 5.787, 16.1], [4.452, 10.156, 9.837], [10.267, 3.458, 12.55], [9.384, 9.302, 15.039], [1.708, 10.411, 6.547], [7.702, 8.119, 7.481], [9.097, 1.572, 5.174], [2.495, 4.736, 12.512], [1.815, 6.254, 12.269], [4.488, 10.1, 8.144], [6.295, 1.896, 7.286], [3.207, 7.619, 8.684], [3.62, 2.334, 19.65], [5.653, 8.899, 5.969], [4.717, 10.113, 6.535], [10.487, 3.394, 6.476], [7.204, 0.278, 11.94], [0.885, 6.748, 10.993], [1.012, 5.672, 9.814], [4.634, 5.961, 23.826], [1.079, 5.907, 20.111], [4.964, 6.126, 18.264], [6.072, 9.464, 22.299], [7.691, 3.97, 19.774], [6.355, 0.738, 18.207], [4.62, 2.762, 16.32], [7.601, 0.778, 19.761], [2.555, 7.809, 19.679], [3.79, 0.627, 17.706], [6.244, 2.475, 20.199], [6.399, 7.744, 18.029], [2.192, 5.963, 23.775], [0.822, 2.463, 22.294], [9.884, 9.463, 23.826], [4.958, 0.714, 22.008], [3.674, 6.078, 19.864], [5.107, 2.43, 18.247], [6.243, 9.403, 20.095], [10.206, 7.713, 22.011], [5.064, 9.527, 18.226], [4.959, 7.712, 22.012], [7.793, 9.577, 14.599], [10.208, 4.214, 22.01], [10.348, 9.236, 18.453], [2.192, 2.464, 23.767], [8.76, 2.301, 19.51], [8.738, 4.212, 23.403], [6.075, 2.463, 22.304], [8.45, 4.083, 16.726], [9.884, 5.963, 23.826], [7.559, 7.809, 19.656], [3.894, 7.799, 18.032], [4.958, 4.212, 22.012], [2.233, 0.711, 21.812], [1.231, 7.743, 18.094], [0.823, 5.964, 22.3], [2.192, 9.467, 23.772], [3.486, 4.211, 23.4], [7.443, 2.466, 23.782], [7.486, 4.209, 21.819], [4.259, 7.45, 13.919], [2.494, 4.147, 19.717], [0.168, 5.946, 18.192], [7.485, 0.718, 21.819], [9.092, 4.813, 18.684], [7.485, 7.713, 21.818], [4.633, 9.462, 23.823], [3.486, 0.711, 23.397], [6.536, 5.954, 19.995], [6.072, 5.962, 22.302], [9.257, 7.408, 18.696], [3.487, 7.711, 23.401], [7.442, 9.466, 23.772], [3.582, 9.602, 19.741], [2.236, 4.215, 21.813], [1.064, 9.414, 20.174], [8.737, 7.712, 23.402], [9.886, 2.462, 23.823], [10.206, 0.712, 22.008], [6.699, 3.89, 18.001], [4.046, 4.285, 18.248], [4.633, 2.46, 23.826], [1.212, 2.502, 20.2], [9.275, 2.536, 15.981], [2.277, 0.781, 19.587], [7.443, 5.964, 23.774], [7.376, 4.472, 15.227], [1.511, 4.392, 17.943], [2.235, 7.713, 21.817], [0.823, 9.463, 22.298], [8.738, 0.712, 23.402], [3.962, 1.015, 15.594], [0.945, 0.461, 18.06], [7.739, 2.859, 13.921], [8.767, 9.66, 19.632], [9.944, 5.45, 16.309], [2.872, 4.034, 16.297], [9.085, 8.969, 11.613], [5.306, 0.111, 13.557], [1.04, 0.328, 12.005], [5.195, 7.463, 12.001], [1.246, 3.931, 13.256], [6.072, 2.525, 12.619], [0.3, 1.165, 16.073], [0.047, 5.988, 14.303], [9.644, 7.778, 14.662], [6.889, 7.042, 15.146], [6.773, 1.443, 15.211], [2.083, 5.991, 15.171]]}, "structure_after_r2SCAN": {"cell_angstrom": [10.5, 10.5, 29.0], "elements": "Si O O O O O O O O O Si O Si O O Si Si Si O O O O Si O O O O O Si O O Si O O O Si Si O O O O O O O O Si O Si O O Si Si Si O Si Si Si Si O O Si O O Si O O O Si O O Si O O O Hf Hf Hf O O Hf Hf O O O O Hf O O O Hf O O Hf O O O Hf O O Hf Hf Hf O Hf O O O O Hf O Hf O O O Hf Hf O O O O Hf O Hf O Hf O O O O Hf O O O O O O O Hf O O O O Hf Hf Lu O Lu O O Lu O O Rb Lu O O Lu Lu O Rb O O", "tags": "101111111000101100001001001001001111110001001000101111111000110011000111211211111111222211121212121221211221222221112122212122121222112111211222111111111111111111", "positions_angstrom": [[3.475, 6.276, 14.628], [1.604, 3.578, 8.584], [9.066, 0.955, 10.117], [-0.24, 10.282, 14.221], [9.148, 4.562, 13.013], [7.783, 9.57, 9.547], [9.587, 2.069, 12.899], [4.126, 6.227, 10.722], [2.803, 9.978, 9.957], [5.848, 6.997, 8.947], [1.526, 3.075, 7.051], [8.261, 9.441, 5.319], [8.233, 10.236, 10.959], [1.726, 1.472, 6.985], [1.894, 2.064, 15.303], [8.499, 7.43, 11.294], [8.939, 3.014, 5.966], [4.393, 4.19, 6.993], [9.164, 0.213, 7.443], [5.529, 4.785, 5.934], [5.136, 9.0, 10.613], [5.599, 0.946, 6.148], [9.341, 0.075, 5.825], [9.208, 9.694, 16.41], [7.541, 5.536, 7.504], [2.897, 3.779, 6.387], [2.572, 4.0, 11.045], [0.413, 10.182, 5.563], [8.28, 0.438, 8.763], [9.927, 6.749, 11.751], [4.138, 5.215, 8.225], [7.196, 8.347, 5.952], [0.056, 3.44, 10.838], [7.204, 7.084, 12.131], [1.076, 8.191, 10.208], [6.254, 10.451, 14.708], [2.149, 8.759, 9.101], [3.577, 4.917, 13.556], [1.435, 9.415, 7.803], [3.192, 10.084, 5.915], [8.231, 4.339, 5.262], [5.224, 9.797, 15.808], [5.116, 2.912, 7.688], [6.744, 0.899, 8.478], [8.372, 6.906, 9.736], [7.1, 5.345, 5.944], [7.702, 2.66, 6.989], [7.386, 6.855, 8.448], [4.769, 1.004, 10.694], [7.171, 6.848, 5.264], [1.286, 4.119, 10.032], [4.319, 6.506, 9.166], [5.668, 1.122, 12.065], [4.258, 5.808, 15.983], [4.43, 10.165, 9.809], [10.177, 3.461, 12.447], [9.133, 9.301, 14.798], [1.708, 10.411, 6.547], [7.702, 8.119, 7.481], [9.097, 1.572, 5.174], [2.404, 4.788, 12.453], [1.792, 6.313, 12.178], [4.488, 10.1, 8.144], [6.295, 1.896, 7.286], [3.2, 7.614, 8.665], [3.346, 2.33, 19.414], [5.653, 8.899, 5.969], [4.717, 10.113, 6.535], [10.487, 3.394, 6.476], [7.132, 0.404, 11.876], [0.824, 6.777, 10.934], [0.924, 5.676, 9.777], [4.357, 5.967, 23.558], [0.802, 5.918, 19.853], [4.719, 6.101, 18.089], [5.796, 9.47, 22.032], [7.406, 3.999, 19.52], [6.082, 0.755, 17.959], [4.382, 2.741, 16.073], [7.342, 0.799, 19.487], [2.284, 7.808, 19.419], [3.522, 0.625, 17.489], [5.976, 2.488, 19.939], [6.141, 7.755, 17.81], [1.915, 5.969, 23.507], [0.545, 2.47, 22.026], [9.608, 9.469, 23.558], [4.681, 0.72, 21.74], [3.39, 6.064, 19.64], [4.836, 2.439, 18.017], [5.984, 9.423, 19.842], [9.93, 7.72, 21.744], [4.801, 9.523, 18.012], [4.682, 7.718, 21.745], [7.538, 9.523, 14.352], [9.931, 4.22, 21.742], [10.087, 9.251, 18.18], [1.915, 2.47, 23.5], [8.46, 2.333, 19.151], [8.461, 4.218, 23.135], [5.798, 2.469, 22.037], [8.194, 4.101, 16.529], [9.608, 5.969, 23.558], [7.315, 7.838, 19.401], [3.647, 7.792, 17.824], [4.681, 4.218, 21.744], [1.957, 0.717, 21.545], [0.968, 7.755, 17.83], [0.546, 5.97, 22.032], [1.915, 9.473, 23.505], [3.209, 4.217, 23.133], [7.166, 2.472, 23.514], [7.209, 4.215, 21.551], [4.099, 7.504, 13.843], [2.203, 4.134, 19.453], [-0.095, 5.963, 17.95], [7.209, 0.725, 21.551], [8.815, 4.877, 18.484], [7.208, 7.719, 21.55], [4.356, 9.468, 23.556], [3.209, 0.718, 23.13], [6.257, 5.968, 19.759], [5.795, 5.968, 22.034], [8.993, 7.439, 18.414], [3.21, 7.718, 23.134], [7.166, 9.473, 23.505], [3.313, 9.602, 19.512], [1.959, 4.221, 21.546], [0.786, 9.426, 19.904], [8.46, 7.719, 23.134], [9.609, 2.468, 23.555], [9.93, 0.719, 21.74], [6.396, 3.964, 17.764], [3.76, 4.27, 18.015], [4.356, 2.467, 23.559], [0.928, 2.496, 19.927], [9.055, 2.589, 15.76], [2.013, 0.775, 19.313], [7.166, 5.97, 23.507], [7.149, 4.478, 15.014], [1.239, 4.396, 17.672], [1.958, 7.719, 21.55], [0.546, 9.469, 22.03], [8.462, 0.719, 23.135], [3.702, 0.986, 15.368], [0.702, 0.459, 17.769], [7.626, 2.876, 13.746], [8.502, 9.68, 19.357], [9.676, 5.463, 16.088], [2.635, 4.024, 16.044], [8.985, 8.998, 11.644], [5.118, 0.182, 13.387], [1.0, 0.345, 11.891], [5.155, 7.488, 11.981], [1.121, 4.012, 13.17], [5.918, 2.616, 12.485], [0.038, 1.174, 15.792], [-0.132, 6.01, 14.133], [9.42, 7.77, 14.496], [6.738, 7.06, 15.14], [6.688, 1.427, 15.026], [1.902, 6.068, 15.04]]}, "run_times": ["melt and quench of 2 cells with the learned potential PET-MAD, 64 runs (162 atoms): 2,003 to 5,338 s each on 4 vCPUs (AMD EPYC, Intel Xeon).", "r²SCAN relaxation, 128 runs (162 atoms): 145 to 901 s each on 16 vCPUs (AMD EPYC, Intel Xeon).", "HSE06 single point, 4 runs (162 atoms): 586 to 920 s each on 16 vCPUs (AMD EPYC, Intel Xeon)."]}